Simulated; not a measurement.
{"formula": "Ba2CoGe2O7", "space_group": "P-42_1m", "property": "magnetic ordering temperature, exchange couplings and magnons", "method": {"name": "r²SCAN+U (U = 2.3 eV on Co) fit to collinear orders' energies, with a classical Monte Carlo", "program": "The DFT code and UppASD 6.0.2", "known_error": "On oxides and fluorides with a U it was mostly too low, and came within a quarter of the measured ordering temperature for 7 of 9 in our first test but only 1 of 11 in a second, where it gave 0.1 to 2 times the measured one, and it was far too high for a ferromagnetic iodide."}, "notes": ["The couplings are from the energies of collinear orders, with the relaxed crystal held. 13 runs were made, in cells of up to 48 atoms. The k-meshes have 12 to 24 points.", "The magnons are from linear spin-wave theory without anisotropy.", "The Curie–Weiss temperature is much rougher than an ordering temperature, and can have the wrong sign where couplings compete.", "A coupling's neighbours are the number of such pairs that an atom of its first site has, on average.", "With the same couplings, quantum spins S would have mean-field and Curie–Weiss temperatures (S + 1)/S times as large as these classical ones.", "With a U the couplings and magnons may still be too strong. Classical spins order too low, which can hide that in the temperature.", "The remaining notes are on the crystal's structure and ground state.", "In our tests on oxides, the gap in r²SCAN with a U missed measured ones by 0.5 eV on average, and was about as often too wide as too narrow.", "r²SCAN+U can choose the wrong magnetic order, or give one to a crystal that really has none."], "caution": "Some of these results are doubtful; see the notes after them.", "structure": {"cell": {"a": 8.398, "c": 5.565}, "sites": [["Ba", "4e", 0.1653, 0.6653, 0.4923], ["Co", "2a", 0, 0, 0], ["Ge", "4e", 0.3592, 0.8592, 0.0396], ["O", "2c", 0, 0.5, 0.8412], ["O", "4e", 0.3615, 0.8615, 0.7298], ["O", "8f", 0.0795, 0.1843, 0.8123]], "relaxed_in": "r²SCAN+U (U = 2.3 eV on Co)", "starting_structure": "a measured one from the Crystallography Open Database"}, "values": {"neel_temperature_K": 6.2, "mean_field_temperature_K": 12, "curie_weiss_temperature_K": -12, "model_keeps_the_order": true, "magnon_bandwidth_meV": 2.0, "fastest_magnon_speed_km_per_s": 1.3, "slowest_magnon_speed_km_per_s": 0.19, "mean_spins_with_what_they_induce_μB": {"Co": 3.0}, "chief_couplings": [{"pair": "Co–Co", "distance_Å": 5.56, "neighbours": 2, "spins": "parallel", "J_meV": 0.01}, {"pair": "Co–Co", "distance_Å": 5.94, "neighbours": 4, "spins": "opposed", "J_meV": -0.76}, {"pair": "Co–Co", "distance_Å": 8.14, "neighbours": 8, "spins": "opposed", "J_meV": 0.0}, {"pair": "Co–Co", "distance_Å": 8.4, "neighbours": 4, "spins": "parallel", "J_meV": -0.02}]}, "measured": ["The measured magnetic order is antiferromagnetic, with neighbours antiparallel in the plane and parallel along c, at 3.5 K, by neutron diffraction, on a single crystal (Zheludev et al., arXiv:cond-mat/0302592, 2003).", "The measured Néel temperature is about 6.7 K, by neutron diffraction, on a single crystal (Zheludev et al., arXiv:cond-mat/0302592, 2003).", "A real order can be non-collinear, or repeat over a longer distance than any of the few arrangements that are calculated.", "Measured: Néel temperature 7 K (approximate)."], "ground_state": {"method": "r²SCAN+U", "program": "dft", "energy_above_hull_meV_per_atom": 0, "magnetic_order": "antiferromagnetic"}, "notes_on_the_results": {"notes": ["They are fitted to E = −Σ J e·e over pairs of unit vectors, so a positive J favours parallel spins. There are 4 couplings, out to 8.4 Å, which take in those of longer bonds. The fit misses the energies by 0.00 meV per spin, where those energies span 3.1 meV per spin.", "All of one atom's couplings add up to: Co +3.01 meV. In such a sum each counts as positive where it favours this order. In the model, parallel spins lie 3.1 meV per spin above this order, with the structure held.", "In the model this order is stable against every small turn, so no spiral, canting or other order lies lower.", "In one direction its order has next to no stiffness, since its layers or chains are hardly coupled or since couplings cancel, and a lone layer or chain of such spins never quite orders. So the Monte Carlo's figure is only an estimate: the temperature at which the order spreads across the finite sample that was simulated, or across one of its layers. Whether and where the real crystal orders would depend on its anisotropy and on quantum fluctuations, which are left out."]}, "run_times": {"this_property": ["r²SCAN+U single point, 3 runs (spin-polarised): from 51 s (24 atoms, 24 k-points) to 3.0 min (48 atoms, 12 k-points) on 4 vCPUs (AMD EPYC), summing to 4.8 min.", "r²SCAN+U single point, 10 runs (48 atoms, spin-polarised): from 22 s (18 k-points) to 73 s (16 k-points) on 16 vCPUs (AMD EPYC), summing to 9.0 min.", "UppASD, classical Heisenberg Monte Carlo temperature scan with the model's ground state and spin waves (2 spins and 18 couplings per cell, supercells of some thousands of spins): 14 s on 16 vCPUs (Intel Xeon).", "Together these used 2.8 vCPU-hours."]}}